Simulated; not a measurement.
{"formula": "ScPt2Sn", "space_group": "Pmmn", "property": "plasma frequency and Fermi velocity", "method": {"name": "r²SCAN", "program": "The DFT code and BoltzTraP2 26.3.1", "known_error": "In our tests on 28 metals, its plasma frequencies missed the measured ones by 13% in the median and were mostly too high, most of all in the magnets Fe and FeSn, at 1.7 and 2.6 times the measured."}, "notes": ["BoltzTraP2 interpolated the bands from 1620 irreducible k-points. The sums over the Fermi surface are at 300 K, without spin–orbit coupling. The plasma frequency is Drude's, unscreened. All electrons are taken to have one mean free path λ, which isn't calculated. Correlations that make electrons heavier are left out."], "caution": "The crystal's structure or ground state is in some doubt; see the notes after the results.", "values": {"plasma_frequency_eV": 4.53, "rms_fermi_velocity_1e5_m_per_s": 5.35, "resistivity_times_mean_free_path_1e-16_ohm_m2": 13.8, "lowest_plasma_frequency_eV": 3.25, "highest_plasma_frequency_eV": 5.25, "resistivity_times_mean_free_path_along_best_axis_1e-16_ohm_m2": 11.0, "resistivity_times_mean_free_path_along_worst_axis_1e-16_ohm_m2": 24.3}, "structure": {"origin_choice": 2, "cell": {"a": 4.861, "b": 5.844, "c": 4.939}, "sites": [["Sc", "2a", 0.25, 0.25, 0.2075], ["Pt", "4e", 0.25, 0.0007, 0.6976], ["Sn", "2b", 0.25, 0.75, 0.2071]], "relaxed_in": "r²SCAN", "starting_structure": "a calculated one from the Alexandria database"}, "ground_state": {"method": "r²SCAN", "program": "dft", "energy_above_hull_meV_per_atom": 74, "magnetic_order": "none"}, "notes_on_the_results": {"notes": ["The plasma frequency is 5.25 eV along a, 4.83 along c and 3.25 along b, with a root mean square of 4.53. On their own k-mesh, these sums have 0.48 states per eV and atom at the Fermi level.", "The resistivity times λ is 11.0 × 10⁻¹⁶ Ω m² along a, 11.7 along c and 24.3 along b, with a harmonic mean of 13.8.", "The remaining notes are on the crystal's structure and ground state.", "Another structure of this formula, one built by analogy with a form of YPt₂Sn, in space group P6_3/mmc, lies 59 meV per atom below the crystal."]}, "run_times": {"this_property": ["r²SCAN single point with band energies (8 atoms, 300 k-points, bands at 100 k-points): 23 s on 4 vCPUs (Intel Xeon).", "r²SCAN single point with band energies, 7 runs (8 atoms, 300 k-points): from 12 s (bands at 250 k-points) to 21 s (bands at 810 k-points) on 16 vCPUs (Intel Xeon), summing to 1.9 min.", "BoltzTraP2, band interpolation and Boltzmann transport, 4 runs (8 atoms, 6 bands): from 5 s (100 irreducible k-points) to 16 s (1,620 irreducible k-points) on 4 vCPUs (AMD EPYC), summing to 36 s.", "Together these used 34 vCPU-minutes."]}}